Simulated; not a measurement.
{"title": "HF turning OH into H₂O, with a second HF as the proton's relay, on hydroxylated monoclinic ZrO₂(-111), with 4.5 bridging OH per nm²", "sort": "an anion's removal by an acid", "process": "chemical etching, by neutral molecules or atoms in a vacuum, with no ions, light or solvent", "equation": "*Zr + *OH + HF(g) + HF(g) → *Zr–F + HF(g) + H₂O(g)", "notation": "A star marks an atom that is bound to the rest of the solid, a dot a dangling bond, and (g) one molecule or atom in the gas.", "surface": "hydroxylated monoclinic ZrO₂(-111), with 4.5 bridging OH per nm².", "molecules": ["HF, hydrogen fluoride"], "series": [{"series": "A molecule parts over two of the surface's atoms (the etchant: HF; the surface: hydroxylated monoclinic ZrO₂(-111), with 4.5 bridging OH per nm²; the atoms to which its halves are drawn: Zr and OH)", "what_changes": "the proton's relay", "here": "HF"}, {"series": "A molecule parts over two of the surface's atoms (the etchant: HF; the proton's relay: HF; the atoms to which its halves are drawn: a cation and OH)", "what_changes": "the surface and its site", "here": "hydroxylated monoclinic ZrO₂(-111), with 4.5 bridging OH per nm²; Zr and OH"}], "method": {"slab": "The slab was cut from the bulk crystal, with 3 trilayers, of which the lowest is held. Water was split on it, at places that were sought with the learned potential PET-MAD and ranked in r²SCAN+rVV10. Its back has the same ending, which is held too. For this record DFT relaxed all but the 45 held atoms of the slab's 126 (Zr₃₆H₁₂O₇₈), in a periodic cell of 11.97 by 12.18 Å at 114° (1.33 nm²) that is 27.5 Å high.", "dft": "Plane-wave PAW DFT, with a cutoff of 570 eV (around which the plane waves fade out), the Γ point alone, Gaussian smearing of 0.01 eV and a dipole correction. Each gas is one molecule in a box, at the same cutoff. Structures were converged on r²SCAN+rVV10's own forces, to 0.03 eV/Å unless a doubt says otherwise, by our optimiser, in which a learned potential only chooses the next point. Each energy is then a single point with a search for lower electronic states, magnetic ones included. The values in HSE06-D3(BJ), rev-vdW-DF2, RPBE and ωB97M-V are such single points on r²SCAN+rVV10's structures, and not those methods' own minima or saddles. RPBE has no dispersion term, so can put a state that dispersion binds, as it does a large adsorbed molecule, far too high.", "search": "Paths were searched with the potential PET-MAD (PET-MAD-S 1.6, learned from r²SCAN without spin), with D3(BJ) added. From 7 choices of reacting atoms it relaxed 179 poses with the bonds half made, tried to climb from 29 of them to saddles, and drove the bonds from 16 other starts, and found 14 paths, repeats included. The choices were of these sorts: over two bonded atoms; over two atoms that aren't bonded. One of the lowest paths was then tried in DFT. A lower path, or another reaction altogether, may exist. Any barrier between the gas and the path's start wasn't searched for in DFT. Beside those counts, a second search from 39 new starts, with another learned potential, offered DFT two further paths. The lowest product was also sought by a second search, from new starts.", "zero_point_terms": "They are harmonic, from the vibrations of 8 atoms at and around the reacting bonds, with all the others held."}, "known_errors": ["This sort of step hasn't been checked against measurements. Where 17 saddles from the same search were set against experiments, mostly for small molecules on silicon and metals, r²SCAN+rVV10's energy from the gas was off by 0.38 eV on average (70% of their mean size), and too low in 16.", "In a random 44 steps with a whole barrier, a harder search from another seed moved that by a mean 0.04 eV (3%), and lowered no highest saddle by over 0.05 eV, but in two it found only a barrier 0.3 or 0.5 eV (5 or 48%) higher. Of eight with a partial or stray path, it lowered one by 1.05 eV (75% of those barriers' mean). Of 11 with no barrier, it gave a saddle in one. ", "Energies are electronic ones, extrapolated to no smearing, with no zero-point, thermal or entropy terms and no spin–orbit coupling. They hold for this slab and coverage, and the slab's size wasn't varied for this case."], "reacting_bonds": {"mechanism_searched": "The molecule's F goes to Zr. Its H goes to OH, which leaves as H₂O. The proton goes by way of a second HF, which takes it and gives up one of its own.", "site_and_mechanism": "over two bonded atoms", "bonds_to_form": ["Zr97–F127", "F129–H128", "O119–H130"], "bonds_to_break": ["F127–H128", "F129–H130"], "bonds_free_to_break_or_stay": ["O119–Zr97", "O119–Zr103"]}, "outcome": "No barrier was found along this path. DFT followed it downhill to the reacted state. It starts 0.61 eV below the reactants apart, with the gas's nearest atom 2.4 Å from one of the surface's. The gas can also stay whole, as the adsorbed complex, and the barrier from that is unknown. The step's largest rise is from the path's end to the products apart.", "values": [{"quantity": "barrier from the path's start to its end", "definition": "No saddle was found, in r²SCAN+rVV10. The other methods didn't test that.", "eV": {"r²SCAN+rVV10": 0.0}}, {"quantity": "largest rise", "definition": "Each method's own largest rise from one state to a later one, between the reactants and the products, among the states that it calculated. In r²SCAN+rVV10 it's from the path's end to the products apart.", "eV": {"r²SCAN+rVV10": 1.99, "HSE06-D3(BJ)": 1.89, "rev-vdW-DF2": 1.77, "RPBE": 1.05, "ωB97M-V": 1.91}, "agreement": "The slab's 4 methods with dispersion span 0.22 eV, or 11% of r²SCAN+rVV10's value.", "zero_point_term_to_add_eV": {"r²SCAN+rVV10": -0.2}}, {"quantity": "adsorption energy", "definition": "The energy of the adsorbed complex less that of the reactants apart. It's negative where the gas binds, before it reacts. Only places near the reacting sites were searched.", "eV": {"HSE06-D3(BJ)": -1.72, "rev-vdW-DF2": -1.71, "RPBE": -0.77, "ωB97M-V": -1.81}, "zero_point_term_to_add_eV": {"r²SCAN+rVV10": 0.14}}, {"quantity": "reaction energy", "definition": "The energy of the products apart less that of the reactants apart. It's negative where the step releases energy. The surface after was relaxed from this path's end, and may not be in its lowest form.", "eV": {"r²SCAN+rVV10": -0.51, "HSE06-D3(BJ)": -0.53, "rev-vdW-DF2": -0.51, "RPBE": -0.7, "ωB97M-V": -0.47}, "agreement": "The slab's 4 methods with dispersion agree on the sign, and span 0.06 eV, or 12% of r²SCAN+rVV10's value. RPBE, without dispersion, has the same sign as r²SCAN+rVV10.", "zero_point_term_to_add_eV": {"r²SCAN+rVV10": -0.01}}, {"quantity": "reaction energy before anything leaves", "definition": "The energy of the path's end less that of the reactants apart.", "eV": {"r²SCAN+rVV10": -2.5, "HSE06-D3(BJ)": -2.42, "rev-vdW-DF2": -2.28, "RPBE": -1.75, "ωB97M-V": -2.38}, "agreement": "The slab's 4 methods with dispersion agree on the sign, and span 0.22 eV, or 9% of r²SCAN+rVV10's value. RPBE, without dispersion, has the same sign as r²SCAN+rVV10.", "zero_point_term_to_add_eV": {"r²SCAN+rVV10": 0.19}}, {"quantity": "desorption energy of what leaves", "definition": "The energy of the products apart less that of the path's end. It includes the surface's relaxation afterwards, and no barrier to it was searched for.", "eV": {"r²SCAN+rVV10": 1.99, "HSE06-D3(BJ)": 1.89, "rev-vdW-DF2": 1.77, "RPBE": 1.05, "ωB97M-V": 1.91}, "agreement": "The slab's 4 methods with dispersion agree on the sign, and span 0.22 eV, or 11% of r²SCAN+rVV10's value. RPBE, without dispersion, has the same sign as r²SCAN+rVV10.", "zero_point_term_to_add_eV": {"r²SCAN+rVV10": -0.2}}], "notes": ["A separate search over sites and conformers found no product of this equation alone that lies more than 0.05 eV below this path's."], "states": {"about": "All of these are r²SCAN+rVV10's, unless a key names another method. An atom's number is its place in the cell, and a bonded neighbour is any atom within about 1.3 times the sum of the covalent radii, which at a saddle can be a mere contact. Energies count from the surface before the step, with any arriving gas far away. Stiff vibrations are the harmonic ones above 1300 cm⁻¹, of the atoms around the reacting bonds alone. A slab's gap and edges are those of the whole thin slab at its k-points, surface states and underside included, so they aren't the material's own. Where a molecule has no bound empty level, its LUMO is a state of its box. The dipole is the whole cell's, and is positive where its positive end is on top.", "in_order": [{"state": "the surface before the step", "is": "a minimum", "lengths_Å": {"O119–Zr97": 2.19, "O119–Zr103": 2.36}, "stiff_vibrations_per_cm": [3775], "bonded_neighbours_Å": {"Zr97": "O110 2.08, O95 2.15, O89 2.16, O119 2.19, O107 2.20, O86 2.21, O77 2.27", "Zr103": "O82 2.07, O86 2.14, O107 2.17, O114 2.19, O117 2.22, O111 2.27, O119 2.36", "O119": "H125 0.96, Zr97 2.19, Zr103 2.36"}, "bader_charges_e": {"Zr97": 2.67, "Zr103": 2.7, "O119": -1.26}, "gap_eV": {"r²SCAN+rVV10": 4.43, "HSE06-D3(BJ)": 5.56}, "band_edges_from_the_vacuum_eV": {"r²SCAN+rVV10": {"highest_filled": -6.52, "lowest_empty": -2.09}, "HSE06-D3(BJ)": {"highest_filled": -7.22, "lowest_empty": -1.67}}, "dipole_e_Å": 0.0}, {"state": "the first arriving gas", "is": "a molecule of HF", "lengths_Å": {"F127–H128": 0.92}, "stiff_vibrations_per_cm": [4095], "bonded_neighbours_Å": {"F127": "H128 0.92", "H128": "F127 0.92"}, "bader_charges_e": {"F127": -0.72, "H128": 0.72}, "homo_lumo_gap_eV": {"r²SCAN+rVV10": 9.73, "HSE06-D3(BJ)": 10.74}}, {"state": "the second arriving gas", "is": "a molecule of HF", "lengths_Å": {"F129–H130": 0.92}, "stiff_vibrations_per_cm": [4095], "bonded_neighbours_Å": {"F129": "H130 0.92", "H130": "F129 0.92"}, "bader_charges_e": {"F129": -0.72, "H130": 0.72}, "homo_lumo_gap_eV": {"r²SCAN+rVV10": 9.73, "HSE06-D3(BJ)": 10.74}}, {"state": "the adsorbed complex", "is": "a minimum off the path, the lowest that was found with the gas whole, which may lie at another site", "lengths_Å": {"F129–H128": 6.52, "F127–H128": 1.02, "F129–H130": 1.02, "F129–Zr102": 2.38, "F127–Zr100": 2.38}, "stiff_vibrations_per_cm": [2190, 2227, 3778], "bonded_neighbours_Å": {"Zr100": "O79 2.02, O107 2.05, O94 2.11, O113 2.12, O109 2.21, O89 2.34, F127 2.38", "Zr102": "O81 2.02, O108 2.04, O96 2.10, O114 2.10, O111 2.26, O88 2.35, F129 2.38", "F127": "H128 1.02, Zr100 2.38", "H128": "F127 1.02", "F129": "H130 1.02, Zr102 2.38", "H130": "F129 1.02"}, "bader_charges_e": {"Zr100": 2.68, "Zr102": 2.68, "F127": -0.79, "H128": 0.72, "F129": -0.79, "H130": 0.72, "sum over the atoms from the gas": -0.13}, "gap_eV": {"r²SCAN+rVV10": 4.43, "HSE06-D3(BJ)": 5.55}, "dipole_e_Å": -0.02, "other_bonds_since_the_reactants": "Zr100–F127 and Zr102–F129 formed"}, {"state": "the path's start", "is": "no minimum, but the point from which DFT's free relaxation began, as the potential's search placed it", "energy_eV": -0.61, "lengths_Å": {"Zr97–F127": 4.29, "F129–H128": 1.73, "O119–H130": 2.38, "F127–H128": 0.94, "F129–H130": 0.93, "O119–Zr97": 2.25, "O119–Zr103": 2.41}}, {"state": "the path's end", "is": "a minimum", "energy_eV": -2.5, "lengths_Å": {"Zr97–F127": 2.1, "F129–H128": 0.99, "O119–H130": 0.99, "F127–H128": 1.39, "F129–H130": 1.6, "O119–Zr97": 4.04, "O119–Zr103": 2.28}, "stiff_vibrations_per_cm": [1621, 2753, 3283, 3816], "bonded_neighbours_Å": {"Zr97": "O110 2.09, O89 2.11, O95 2.14, O107 2.19, O86 2.20, O77 2.27, F127 2.10", "Zr103": "O82 2.04, O111 2.16, O86 2.19, O107 2.19, O114 2.21, O117 2.22, O119 2.28", "O119": "H125 0.96, H130 0.99, Zr103 2.28", "F127": "Zr97 2.10", "H128": "F129 0.99", "F129": "H128 0.99", "H130": "O119 0.99"}, "bader_charges_e": {"Zr97": 2.7, "Zr103": 2.71, "O119": -1.25, "F127": -0.78, "H128": 0.75, "F129": -0.78, "H130": 0.67}, "gap_eV": {"r²SCAN+rVV10": 4.4, "HSE06-D3(BJ)": 5.51}, "dipole_e_Å": -0.22}, {"state": "the surface after the step", "is": "a minimum", "lengths_Å": {"Zr97–F127": 1.98}, "bonded_neighbours_Å": {"Zr97": "F127 1.98, O110 2.10, O89 2.11, O95 2.13, O86 2.23, O107 2.24, O77 2.35", "F127": "Zr97 1.98"}, "bader_charges_e": {"Zr97": 2.71, "Zr103": 2.67, "F127": -0.75}, "gap_eV": {"r²SCAN+rVV10": 4.37, "HSE06-D3(BJ)": 5.48}, "band_edges_from_the_vacuum_eV": {"r²SCAN+rVV10": {"highest_filled": -6.77, "lowest_empty": -2.4}, "HSE06-D3(BJ)": {"highest_filled": -7.47, "lowest_empty": -1.99}}, "dipole_e_Å": -0.23}, {"state": "the first leaving gas", "is": "a molecule of HF", "lengths_Å": {"F129–H128": 0.92}, "stiff_vibrations_per_cm": [4091], "bonded_neighbours_Å": {"H128": "F129 0.92", "F129": "H128 0.92"}, "bader_charges_e": {"H128": 0.72, "F129": -0.72}, "homo_lumo_gap_eV": {"r²SCAN+rVV10": 9.74, "HSE06-D3(BJ)": 10.74}}, {"state": "the second leaving gas", "is": "a molecule of H₂O", "lengths_Å": {"O119–H130": 0.96}, "stiff_vibrations_per_cm": [1642, 3811, 3913], "bonded_neighbours_Å": {"O119": "H130 0.96, H125 0.96", "H130": "O119 0.96"}, "bader_charges_e": {"O119": -1.14, "H130": 0.57}, "homo_lumo_gap_eV": {"r²SCAN+rVV10": 7.22, "HSE06-D3(BJ)": 7.97}}]}, "structures": {"about": "Positions in Å of the reacting groups and the atoms that hold them, with the vacuum along +z. The minima and saddles are r²SCAN+rVV10's. The slab is periodic in its plane, so two bonded atoms may be printed a cell apart.", "the path's start": "O77 7.31 2.00 12.13; O82 11.75 2.84 13.20; O86 8.99 3.65 13.42; O89 8.11 0.06 13.70; O95 6.61 3.89 14.32; Zr97 7.78 2.09 14.37; Zr103 10.64 3.56 14.79; O107 9.84 1.52 14.84; O110 5.85 1.49 14.85; O111 12.17 5.20 14.87; O114 9.65 5.48 15.11; O117 12.38 2.57 15.77; O119 8.68 3.17 16.14; H125 8.20 3.95 16.41; F127 7.12 1.16 18.51; H128 7.68 1.75 18.97; F129 8.86 2.95 19.37; H130 9.09 3.09 18.48", "the path's end": "O77 7.30 1.99 12.09; O82 11.78 2.81 13.18; O86 8.93 3.62 13.50; O89 8.11 0.04 13.67; O95 6.61 3.83 14.53; Zr97 7.69 2.00 14.33; Zr103 10.73 3.57 14.75; O107 9.77 1.61 14.92; O110 5.69 1.41 14.49; O111 12.16 5.19 14.82; O114 9.62 5.45 15.14; O117 12.44 2.52 15.70; O119 10.27 3.61 16.98; H125 9.64 4.30 17.20; F127 7.53 1.51 16.36; H128 8.56 1.40 17.29; F129 9.30 1.41 17.94; H130 9.98 2.76 17.42"}, "notes_on_the_results": {"doubts": ["Every OH bridges two Zr, whereas half of those on the like face of HfO₂ are terminal, so the two differ in their sites as well as their cation."]}, "run_times": ["search for the step's paths with the learned potential PET-MAD and D3(BJ) (130 atoms): 5,567 s on 16 vCPUs (AMD EPYC).", "starts for a second search with the learned potential PET-MAD and D3(BJ) (130 atoms): 594 s on 8 vCPUs (AMD EPYC).", "searches for saddles and their ends with a learned potential, and not DFT (130 atoms): 99 s on one shared H100.", "single points on a second search's paths with the learned potential PET-MAD and D3(BJ) (130 atoms): 237 s on 4 vCPUs (AMD EPYC).", "r²SCAN+rVV10 relaxation, with the learned potential PET-MAD choosing the steps, 12 runs (125 to 130 atoms): 46 to 196 s each on 16 vCPUs (AMD EPYC, Intel Xeon).", "r²SCAN+rVV10 single point, with a search for lower electronic states, 14 runs (125 to 130 atoms): 88 to 256 s each on 16 vCPUs (AMD EPYC, Intel Xeon, Intel Xeon 6975P-C).", "r²SCAN+rVV10 relaxation of a molecule in the DFT code, with the learned potential PET-MAD choosing the steps, 3 runs (2 to 3 atoms): 11 to 18 s each on 8 vCPUs (AMD EPYC, Intel Xeon).", "r²SCAN+rVV10 single point of a molecule in the DFT code, with a search for lower electronic states, 3 runs (2 to 3 atoms): 14 to 20 s each on 8 vCPUs (AMD EPYC, Intel Xeon).", "r²SCAN+rVV10 search for saddles and their ends in the DFT code, with the learned potential PET-MAD choosing the steps (130 atoms): 247 s on 16 vCPUs (AMD EPYC).", "search for the lowest product with the learned potential PET-MAD and D3(BJ), 2 runs (128 to 130 atoms): 280 to 399 s each on 16 vCPUs (AMD EPYC, Intel Xeon).", "first guesses at the step's saddles with the learned potential PET-MAD and D3(BJ) (128 atoms): 338 s on 16 vCPUs (Intel Xeon).", "relaxations with a learned potential, and not DFT (125 atoms): 16 s on one shared H100.", "checks of the proposed structures with the learned potential PET-MAD and D3(BJ) (128 atoms): 40 s on 8 vCPUs (AMD EPYC).", "relaxations with the learned potential PET-MAD and D3(BJ) (125 atoms): 86 s on 8 vCPUs (Intel Xeon).", "rev-vdW-DF2 single point of a molecule in the DFT code, with a search for lower electronic states, 3 runs (2 to 3 atoms): 9 to 17 s each on 8 vCPUs (AMD EPYC, Intel Xeon).", "RPBE single point of a molecule in the DFT code, with a search for lower electronic states, 3 runs (2 to 3 atoms): 6 to 8 s each on 8 vCPUs (AMD EPYC).", "HSE06-D3(BJ) single point of a molecule in the DFT code, with a search for lower electronic states, 3 runs (2 to 3 atoms): 11 to 12 s each on 8 vCPUs (AMD EPYC).", "ωB97M-V single point of a molecule in the DFT code, with a search for lower electronic states, 3 runs (2 to 3 atoms): 30 to 61 s each on 8 vCPUs (AMD EPYC, Intel Xeon).", "rev-vdW-DF2 single point, with a search for lower electronic states (126 atoms): 45 s on 16 vCPUs (AMD EPYC).", "RPBE single point, with a search for lower electronic states (126 atoms): 38 s on 16 vCPUs (AMD EPYC).", "HSE06-D3(BJ) single point, with a search for lower electronic states (126 atoms): 15 s on one H200.", "ωB97M-V single point, with a search for lower electronic states (126 atoms): 39 s on one H200.", "rev-vdW-DF2 single points on 3 structures in the DFT code, with a search for lower electronic states (130 atoms): 192 s on 16 vCPUs (Intel Xeon).", "RPBE single points on 3 structures in the DFT code, with a search for lower electronic states (130 atoms): 90 s on 16 vCPUs (AMD EPYC).", "HSE06-D3(BJ) single points on 3 structures in the DFT code, with a search for lower electronic states (130 atoms): 45 s on one H200.", "ωB97M-V single points on 3 structures in the DFT code, with a search for lower electronic states (130 atoms): 134 s on one H200.", "r²SCAN+rVV10 force constants by finite differences in the DFT code, 4 runs (125 to 130 atoms): 151 to 426 s each on 16 vCPUs (AMD EPYC).", "r²SCAN+rVV10 force constants by finite differences in the DFT code, 3 runs (2 to 3 atoms): 25 to 49 s each on 8 vCPUs (AMD EPYC)."]}